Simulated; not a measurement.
{"formula": "Zr4AgZn3", "space_group": "P4/mmm", "property": "plasma frequency and Fermi velocity", "method": {"name": "r²SCAN", "program": "The DFT code and BoltzTraP2 26.3.1", "known_error": "In our tests on 28 metals, its plasma frequencies missed the measured ones by 13% in the median and were mostly too high, most of all in the magnets Fe and FeSn, at 1.7 and 2.6 times the measured."}, "notes": ["BoltzTraP2 interpolated the bands from 840 irreducible k-points. The sums over the Fermi surface are at 300 K, without spin–orbit coupling. The plasma frequency is Drude's, unscreened. All electrons are taken to have one mean free path λ, which isn't calculated. Correlations that make electrons heavier are left out."], "structure": {"cell": {"a": 4.715, "c": 6.791}, "sites": [["Zr", "4i", 0, 0.5, 0.255], ["Ag", "1a", 0, 0, 0], ["Zn", "1b", 0, 0, 0.5], ["Zn", "1c", 0.5, 0.5, 0], ["Zn", "1d", 0.5, 0.5, 0.5]], "relaxed_in": "r²SCAN", "starting_structure": "a calculated one from the Alexandria database"}, "values": {"plasma_frequency_eV": 3.13, "rms_fermi_velocity_1e5_m_per_s": 2.6, "resistivity_times_mean_free_path_1e-16_ohm_m2": 14.7, "lowest_plasma_frequency_eV": 3.0, "highest_plasma_frequency_eV": 3.19, "resistivity_times_mean_free_path_along_best_axis_1e-16_ohm_m2": 13.6, "resistivity_times_mean_free_path_along_worst_axis_1e-16_ohm_m2": 17.5}, "ground_state": {"method": "r²SCAN", "program": "dft", "energy_above_hull_meV_per_atom": 63, "magnetic_order": "none"}, "notes_on_the_results": {"notes": ["The plasma frequency is 3.19 eV in the ab plane and 3.00 along c, with a root mean square of 3.13. On their own k-mesh, these sums have 1.04 states per eV and atom at the Fermi level.", "The resistivity times λ is 13.6 × 10⁻¹⁶ Ω m² in the ab plane and 17.5 along c, with a harmonic mean of 14.7."]}, "run_times": {"this_property": ["r²SCAN single point with band energies, 2 runs (8 atoms, 294 k-points): 15 s (bands at 60 k-points) and 18 s (bands at 144 k-points) on 4 vCPUs (AMD EPYC).", "r²SCAN single point with band energies, 5 runs (8 atoms, 294 k-points): from 9 s (bands at 320 k-points) to 14 s (bands at 840 k-points) on 16 vCPUs (Intel Xeon), summing to 61 s.", "BoltzTraP2, band interpolation and Boltzmann transport, 4 runs (8 atoms): from 4 s (6 bands, 60 irreducible k-points) to 7 s (7 bands, 840 irreducible k-points) on 4 vCPUs (AMD EPYC), summing to 19 s.", "Together these used 20 vCPU-minutes."]}}